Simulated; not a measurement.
{"formula": "Cr2SiO4", "space_group": "Fddd", "property": "vacancy", "of": {"defect": "Si vacancy", "charge": 0}, "method": {"name": "r²SCAN+U (U = 1 eV on Cr) supercell, relaxed in a fixed cell", "program": "dft", "known_error": ""}, "notes": ["It is in an antiferromagnetic supercell of 84 atoms that repeats every 10.2 Å.", "In the compound the chemical potential of Si is at most its element's, and wherever it is lower, the vacancy costs less by as much.", "Only the neutral defect was calculated, though in a crystal with a gap a charged one may cost less.", "The remaining notes are on the crystal's structure and ground state.", "In our tests on oxides, the gap in r²SCAN with a U missed measured ones by 0.5 eV on average, and was about as often too wide as too narrow.", "r²SCAN+U can choose the wrong magnetic order, or give one to a crystal that really has none."], "caution": "The crystal's structure or ground state is in some doubt; see the notes after the results.", "values": {"formation_energy_with_its_atom_put_in_its_element_eV": 6.34, "element_as": "Si (space group Fd-3m)", "change_of_net_moment_muB": 0.0}, "structure": {"origin_choice": 2, "cell": {"a": 5.686, "b": 9.687, "c": 11.179}, "sites": [["Cr", "16f", 0.125, 0.4827, 0.125], ["Si", "8a", 0.125, 0.125, 0.125], ["O", "32h", 0.0434, 0.2706, 0.4509]], "relaxed_in": "r²SCAN+U (U = 1 eV on Cr)", "starting_structure": "a measured one from the Crystallography Open Database"}, "ground_state": {"method": "r²SCAN+U", "program": "dft", "energy_above_hull_meV_per_atom": 90, "magnetic_order": "antiferromagnetic"}, "notes_on_the_results": {"notes": ["Relaxing moves the nearest atoms: 4 O by 0.31 to 0.44 Å outwards. The distances that shorten by 0.4 Å or more, to under 3.6 Å, are 4 Cr–O from 2.77 to 1.91 Å, 2 Cr–O from 2.77 to 2.13 Å, 4 Cr–Cr from 3.96 to 3.46 Å, 4 O–O from 3.73 to 3.18 Å, 2 O–O from 3.73 to 3.27 Å and 2 O–O from 4.35 to 3.45 Å. Further out, 2 Cr move by 0.6 Å.", "The crystal's gap in r²SCAN+U is 2.70 eV, and the vacancy leaves 2.0 empty states in it, about 1.1 eV above the valence band, and 2.0 empty states in it, about 2.4 eV above the valence band. Further empty levels lie down to about 0.2 eV under the conduction band.", "If Si's charge in the crystal is +4, as was assumed, its vacancy leaves four holes. A U can hold them on single atoms, so relaxations were started with them on chosen atoms, and with none chosen. In the lowest, they go mainly to 2 Cr at 3.2 Å and 2 Cr at 3.5 Å from the empty site. The moment within those atoms' spheres is 2.2 to 2.3 μB, against 3.0 in the crystal. Every start ended in that state. No start put a lone hole on a single anion. Other placements may be lower.", "A learned potential (PET-OMat) gave DFT its first guess, and found no other low minimum by pushing the atoms around this vacancy. Four further starting structures for DFT had a new bond or two between the vacancy's anions, or one anion moved into the empty site. Those gave no clearly lower form. Also relaxed: the same site from a starting structure with bonded anions, 0.03 eV higher (its largest move is Cr's 0.67 Å and its shortest new contact is Cr–O at 1.88 Å); the same site from a starting structure with bonded anions, 0.16 eV higher (its largest move is Cr's 0.66 Å and its shortest new contact is Cr–O at 1.89 Å); the same site from a starting structure with an anion in the empty site, 3.55 eV higher (its largest move is O's 0.70 Å and its shortest new contact is O–O at 1.52 Å).", "The remaining notes are on the crystal's structure and ground state.", "The lowest calculated mixture of competing phases rests on the fitted energy of Cr, with which that metal's compounds are usually off by 0.1 eV for each of its atoms, and seldom by over 0.3. Alloys and other metal-rich compounds of Cr are left out in r²SCAN+U, and one of them might lower the mixture."]}, "run_times": {"this_property": ["The learned potential PET-OMat, relaxations of a supercell with a vacancy (83 atoms, 1 defect position): 1.8 min on 16 vCPUs (AMD EPYC).", "r²SCAN+U relaxation in a fixed cell, 16 runs (9 k-points, spin-polarised): from 1.9 min (84 atoms, 7 steps) to 6.0 min (83 atoms, 26 steps) on 16 vCPUs (AMD EPYC), summing to 62 min.", "r²SCAN+U single point, 2 runs (14 atoms, spin-polarised): 21 s (54 k-points) and 22 s (144 k-points) on 4 vCPUs (AMD EPYC).", "r²SCAN+U single point, 2 runs (83 atoms, 24 k-points, spin-polarised): 96 s to 1.9 min each on 16 vCPUs (AMD EPYC).", "Together these used 18 vCPU-hours.", "Its runs, timed or not, include those on the perfect crystal, but not any shared ones behind its element's energy."]}}